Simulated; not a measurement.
{"formula": "Sr2Cu9Al", "space_group": "Cmmm", "property": "plasma frequency and Fermi velocity", "method": {"name": "r²SCAN", "program": "The DFT code and BoltzTraP2 26.3.1", "known_error": "In our tests on 28 metals, its plasma frequencies missed the measured ones by 13% in the median and were mostly too high, most of all in the magnets Fe and FeSn, at 1.7 and 2.6 times the measured."}, "notes": ["BoltzTraP2 interpolated the bands from 8800 irreducible k-points. The sums over the Fermi surface are at 300 K, without spin–orbit coupling. The plasma frequency is Drude's, unscreened. All electrons are taken to have one mean free path λ, which isn't calculated. Correlations that make electrons heavier are left out."], "structure": {"cell": {"a": 5.318, "b": 9.029, "c": 8.015}, "sites": [["Sr", "4k", 0, 0, 0.2421], ["Cu", "2b", 0.5, 0, 0], ["Cu", "4e", 0.25, 0.25, 0], ["Cu", "4f", 0.25, 0.25, 0.5], ["Cu", "8n", 0, 0.3351, 0.248], ["Al", "2c", 0.5, 0, 0.5]], "relaxed_in": "r²SCAN", "starting_structure": "a calculated one, made by putting other elements into a structure from the Materials Project or the Crystallography Open Database and relaxing it with the learned potential PET-OMat"}, "values": {"plasma_frequency_eV": 5.25, "rms_fermi_velocity_1e5_m_per_s": 6.01, "resistivity_times_mean_free_path_1e-16_ohm_m2": 12.2, "lowest_plasma_frequency_eV": 4.28, "highest_plasma_frequency_eV": 6.16, "resistivity_times_mean_free_path_along_best_axis_1e-16_ohm_m2": 9.28, "resistivity_times_mean_free_path_along_worst_axis_1e-16_ohm_m2": 18.3}, "ground_state": {"method": "r²SCAN", "program": "dft", "energy_above_hull_meV_per_atom": 23, "magnetic_order": "none"}, "notes_on_the_results": {"notes": ["The plasma frequency is 6.16 eV along c, 5.14 along b and 4.28 along a, with a root mean square of 5.25. On their own k-mesh, these sums have 0.47 states per eV and atom at the Fermi level.", "The resistivity times λ is 9.28 × 10⁻¹⁶ Ω m² along c, 11.9 along b and 18.3 along a, with a harmonic mean of 12.2."]}, "run_times": {"this_property": ["r²SCAN single point with band energies, 27 runs (12 atoms, 256 k-points): from 14 s (bands at 78 k-points) to 45 s (bands at 734 k-points) on 16 vCPUs (AMD EPYC), summing to 13 min.", "BoltzTraP2, band interpolation and Boltzmann transport, 4 runs (12 atoms, 7 bands): from 5 s (78 irreducible k-points) to 17 s (1,265 irreducible k-points) on 4 vCPUs (AMD EPYC), summing to 38 s.", "BoltzTraP2, band interpolation and Boltzmann transport, 2 runs (12 atoms, 7 bands): 45 s (3,367 irreducible k-points) and 8.6 min (8,800 irreducible k-points) on 32 vCPUs (AMD EPYC).", "Together these used 8.5 vCPU-hours."]}}